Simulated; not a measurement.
{"formula": "KGaBr6", "space_group": "P1", "property": "relaxed structure and formation energy", "method": {"name": "r²SCAN+rVV10", "program": "dft"}, "notes": ["The hull is built from a list of measured and predicted phases of these elements, in the same method. Most of those were relaxed by a learned potential and then loosely by DFT, which in a few left the potential's cell as it was.", "A label such as Br1 counts that element's sites, in the structure's order.", "The formation energy is relative to bcc K, α-Ga and solid Br₂.", "Our list of phases has no other structure of this formula, so none was compared.", "The gap of a halide in r²SCAN+rVV10 is typically 25 to 35% too narrow, by our tests."], "caution": "Some of these results are doubtful; see the notes after them.", "structure": {"cell": {"a": 5.73, "b": 6.87, "c": 7.692, "alpha": 83.21, "beta": 105.72, "gamma": 113.04}, "sites": [["K", "1a", 0, 0, 0], ["Ga", "1a", 0.1387, 0.9339, 0.5344], ["Br", "1a", 0.2699, 0.7739, 0.3515], ["Br", "1a", 0.2139, 0.5422, 0.9122], ["Br", "1a", 0.475, 0.1131, 0.7798], ["Br", "1a", 0.5807, 0.5021, 0.1299], ["Br", "1a", 0.9623, 1.1727, 0.3731], ["Br", "1a", 0.8182, 0.6599, 0.6613]], "relaxed_in": "r²SCAN+rVV10", "before_relaxation": {"source": "a calculated one from the Open Quantum Materials Database", "space_group": "P1", "cell": {"a": 5.761, "b": 6.518, "c": 8.487, "alpha": 91.29, "beta": 105.14, "gamma": 92.16}, "sites": [["K", "1a", 0, 0, 0], ["Ga", "1a", 0.0467, 0.7796, 0.5391], ["Br", "1a", 0.2107, 0.5437, 0.3873], ["Br", "1a", 0.3267, 0.4998, 0.9492], ["Br", "1a", 0.3405, 0.0033, 0.7162], ["Br", "1a", 0.725, 0.4783, 0.1326], ["Br", "1a", 0.7766, 0.9908, 0.3656], ["Br", "1a", 0.8524, 0.5906, 0.7116]]}}, "values": {"formation_energy_eV_per_atom": -0.985, "energy_above_hull_meV_per_atom": 28, "cohesive_energy_eV_per_atom": 2.59, "band_gap_eV": 2.45, "gap_is_direct": false, "least_direct_gap_eV": 2.51, "density_g_per_cm3": 3.64, "volume_Å3_per_atom": 33.53, "magnetic_order": "none", "dimensions_of_bonding": 3, "is_polar": true, "nearest_neighbours_Å": {"Ga–Br": 2.31, "Br–Br": 2.39, "K–Br": 3.28}, "neighbours": {"K": "8 Br at 3.28 to 3.74 Å [1 more Br at 3.98 Å]", "Ga": "4 Br at 2.31 to 2.39 Å [GaBr₄ tetrahedron, angles 106 to 114°]", "Br1 and Br5": "1 Ga at 2.31 to 2.32 Å and 1 K at 3.28 to 3.32 Å", "Br2": "2 Br at 2.39 and 2.87 Å (171° apart) and 1 K at 3.48 Å", "Br3": "1 Ga at 2.35 Å and 2 K at 3.36 and 3.38 Å", "Br4": "1 Br at 2.39 Å and 2 K at 3.54 and 3.74 Å", "Br6": "1 Ga at 2.39 Å, 1 Br at 2.87 Å (Ga–Br–Br 91°) and 1 K at 3.38 Å"}, "shortest_distances_of_other_pairs_Å": {"K–Ga": 3.98}, "lowest_mixture_of_other_formulas": [{"formula": "KGaBr4", "space_group": "R3c", "share_of_atoms": 0.75, "formation_energy_eV_per_atom": -1.351, "structure_is_from": "the Materials Project"}, {"formula": "Br2", "share_of_atoms": 0.25}], "energy_above_that_mixture_meV_per_atom": 28}, "notes_on_the_results": {"notes": ["DFT reaches this structure both by itself and after a learned potential has taken the relaxation's first steps. No distortion of lower symmetry was looked for, except any that an order of spins or orbitals brings, so the crystal may be unstable against one.", "The crystal's relaxation moved far from the starting structure.", "No moments survive from a start with parallel spins.", "The band gap is indirect, from a point near k = (−0.33, 0.4, 0.15) to a point near k = (0.14, −0.08, 0.24). The least direct gap lies at a point near k = (−0.33, 0.39, 0.13). Here k is in the reciprocal axes of the conventional cell."], "on_the_method": {"known_error": "On compounds with a large volume per atom in our tests, it missed measured formation enthalpies by 0.06 eV per atom and volumes by 1.7% on average. Its competing phases and elements may have used any of our builds. Put on one zero, their energies agreed within 0.13 meV per atom in nine of ten, but about one magnetic run in fifty ended in another state."}}, "run_times": {"relaxation_and_ground_state": ["The learned potential PET-MAD, first guess at the structure, which DFT may not use (8 atoms): 15 s on 4 vCPUs (AMD EPYC).", "r²SCAN+rVV10 single point, 2 runs (8 atoms): 7 s (168 k-points) and 13 s (48 k-points, spin-polarised) on 16 vCPUs.", "r²SCAN+rVV10 single point (8 atoms, 32 k-points, spin-polarised): 9 s on 4 vCPUs (AMD EPYC).", "r²SCAN+rVV10 relaxation, 3 runs (8 atoms): from 5 s (24 k-points, 2 steps) to 24 s (48 k-points, 10 steps) on 16 vCPUs (Intel Xeon), summing to 48 s.", "r²SCAN+rVV10 single point with band energies, 3 runs (8 atoms, 48 k-points): from 5 s (bands at 83 k-points) to 10 s (bands at 45 k-points) on 16 vCPUs, summing to 23 s.", "Together these used 26 vCPU-minutes."]}}